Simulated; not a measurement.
{"formula": "BeSnAsP", "space_group": "Cc", "property": "Seebeck coefficient against doping and temperature", "of": {"carriers": "electrons"}, "method": {"name": "Boltzmann equation at a constant relaxation time, on r²SCAN's bands with spin–orbit coupling", "program": "The DFT code and BoltzTraP2 26.3.1", "known_error": "In our tests on 18 doped crystals with gaps under 1 eV in r²SCAN, it missed 76 measured coefficients by 24 μV/K in the median, and nine in ten by under 100."}, "notes": ["BoltzTraP2 interpolated the bands from 606 k-points that symmetry leaves distinct, and misses further points near the edges by about 2 meV.", "Each mass is that of one parabolic band with as many electrons and the same conductivity or Seebeck coefficient. Those are of the electrons alone, and count the undoped crystal's own among them.", "The values without an axis are for grains of all orientations side by side. In so low a symmetry the axes are the conductivity's principal ones, which are found anew at each doping and temperature.", "While one sign of carrier conducts, the coefficient depends on how the relaxation time changes with energy, and not on its length. The second set of values has scattering in proportion to the density of states, which in doped crystals missed measurements by more, nearly always falling short, and sometimes had the wrong sign.", "Doping only moves the Fermi level in the static crystal's bands, which is crude at 10²¹ per cm³. Phonon drag and polarons are left out, and whether the crystal can be so doped or so heated isn't calculated."], "caution": "Some of these results are doubtful; see the notes after them.", "values": {"net_doping_per_cm3": [1e+18, 1e+19, 1e+20, 1e+21], "seebeck_coefficient_microvolt_per_K": {"300 K": [-452, -258, -96, -40], "600 K": [-550, -353, -174, -83], "900 K": [-583, -425, -241, -123]}, "seebeck_coefficient_with_scattering_by_density_of_states_microvolt_per_K": {"300 K": [-396, -206, -54, -8], "600 K": [-485, -289, -110, -20], "900 K": [-488, -343, -157, -38]}, "seebeck_coefficient_by_axis_microvolt_per_K": {"best conducting": {"300 K": [-452, -259, -97, -38], "600 K": [-550, -354, -174, -78], "900 K": [-583, -423, -237, -116]}, "second": {"300 K": [-452, -258, -96, -39], "600 K": [-548, -352, -172, -80], "900 K": [-594, -422, -237, -118]}, "third": {"300 K": [-447, -252, -88, -57], "600 K": [-557, -361, -191, -120], "900 K": [-520, -460, -282, -167]}}, "conductivity_over_relaxation_time_1e18_per_ohm_m_s": {"300 K": [0.08, 0.79, 7.1, 51], "600 K": [0.071, 0.7, 6.5, 51], "900 K": [0.067, 0.63, 6.1, 51]}, "conductivity_over_relaxation_time_by_axis_1e18_per_ohm_m_s": {"best conducting": {"300 K": [0.11, 1.1, 10, 71], "600 K": [0.1, 1.0, 9.3, 71], "900 K": [0.094, 0.89, 8.5, 70]}, "second": {"300 K": [0.11, 1.1, 9.8, 67], "600 K": [0.097, 0.96, 8.9, 67], "900 K": [0.089, 0.86, 8.2, 66]}, "third": {"300 K": [0.017, 0.17, 1.4, 14], "600 K": [0.015, 0.15, 1.4, 16], "900 K": [0.016, 0.15, 1.5, 17]}}, "undoped_seebeck_coefficient_microvolt_per_K": {"600 K": 10, "900 K": 10}, "undoped_seebeck_coefficient_with_scattering_by_density_of_states_microvolt_per_K": {"600 K": 283, "900 K": 138}, "undoped_seebeck_coefficient_by_axis_microvolt_per_K": {"best conducting": {"600 K": 159, "900 K": 70}, "second": {"600 K": -322, "900 K": -175}, "third": {"600 K": 257, "900 K": 245}}, "undoped_conductivity_over_relaxation_time_1e18_per_ohm_m_s": {"600 K": 0.00046, "900 K": 0.021}, "undoped_conductivity_over_relaxation_time_by_axis_1e18_per_ohm_m_s": {"best conducting": {"600 K": 0.00071, "900 K": 0.03}, "second": {"600 K": 0.00047, "900 K": 0.022}, "third": {"600 K": 0.0002, "900 K": 0.0098}}, "undoped_carriers_of_each_sign_per_cm3": {"600 K": 3200000000000000.0, "900 K": 1.6e+17}, "fermi_level_above_the_conduction_band_bottom_eV": {"300 K": [-0.07, -0.01, 0.09, 0.36], "600 K": [-0.2, -0.08, 0.07, 0.34], "900 K": [-0.36, -0.18, 0.02, 0.32]}, "conductivity_mass_in_electron_masses": {"300 K": [0.35, 0.35, 0.39, 0.56], "600 K": [0.4, 0.4, 0.43, 0.55], "900 K": [0.44, 0.45, 0.47, 0.55]}, "seebeck_mass_in_electron_masses": {"300 K": [0.72, 0.72, 0.74, 1.3], "600 K": [0.77, 0.78, 0.82, 1.5], "900 K": [0.91, 0.91, 0.97, 1.6]}, "highest_power_factor_over_relaxation_time_1e10_W_per_m_K2_s": {"300 K": 8.1, "600 K": 36, "900 K": 77}, "doping_at_that_power_factor_per_cm3": {"300 K": 1e+21, "600 K": 1e+21, "900 K": 1e+21}, "seebeck_coefficient_at_that_power_factor_microvolt_per_K": {"300 K": -40, "600 K": -83, "900 K": -123}, "with_a_coefficient_of_at_least_100_microvolt_per_K": {"highest_power_factor_over_relaxation_time_1e10_W_per_m_K2_s": {"300 K": 7.1, "600 K": 25}, "doping_at_that_power_factor_per_cm3": {"300 K": 4e+19, "600 K": 4e+20}, "seebeck_coefficient_at_that_power_factor_microvolt_per_K": {"300 K": -144, "600 K": -101}}, "gap_of_these_bands_eV": 0.96}, "structure": {"cell": {"a": 7.8, "b": 7.793, "c": 6.754, "beta": 125}, "sites": [["Be", "4a", 0, 0.1161, 0], ["Sn", "4a", 0.0118, 0.3711, 0.4994], ["As", "4a", 0.354, 0.152, 0.2493], ["P", "4a", 0.406, 0.4002, 0.7498]], "relaxed_in": "r²SCAN", "starting_structure": "a calculated one from the Open Quantum Materials Database"}, "ground_state": {"method": "r²SCAN", "program": "dft", "energy_above_hull_meV_per_atom": 5, "magnetic_order": "none"}, "notes_on_the_results": {"notes": ["The undoped crystal's own electrons and holes change the coefficient by 10 μV/K or more up to 10¹⁸ per cm³ at 900 K, and the second set's often at heavier doping and lower temperature too. Those values hang on the gap, and on giving electrons and holes the same relaxation time. r²SCAN usually makes a gap too narrow. HSE06 gives these bands a gap of 1.34 eV.", "The bands have a gap of 0.96 eV, against a gap of 1.01 eV without spin–orbit coupling.", "Within 0.3 eV of their bottom, the conduction bands have minima at a point near k = (0, 0, 0.36) (2 valleys). Here k is in the reciprocal axes of the conventional cell. Valleys with a barrier of under 15 meV between them count as one.", "The undoped values hang on the gap, and the coefficient above all on the assumption that electrons and holes have the same relaxation time. At 600 K they hold only for a perfect crystal, since a real one's defects can outnumber so few carriers. At 300 K the gap is too wide for the sums to give them.", "The highest power factor is sought among the dopings of 10¹⁷ to 10²¹ per cm³ that give the coefficient the carriers' own sign, and leave the Fermi level within 0.5 eV of the gap. At 300, 600 and 900 K it is still rising at one of those limits. At 300 and 600 K its coefficient is under 100 μV/K in size, so the carriers' own conduction of heat would leave a poor thermoelectric.", "The remaining notes are on the crystal's structure and ground state.", "At its size, the gap in r²SCAN is typically 20 to 40% too narrow, by our tests, and can be under half the real one."]}, "run_times": {"this_property": ["r²SCAN+SOC single point with band energies, 4 runs (8 atoms, 60 k-points): from 15 s (bands at 49 k-points) to 45 s (bands at 257 k-points) on 16 vCPUs (AMD EPYC), summing to 2.0 min.", "BoltzTraP2, band interpolation and Boltzmann transport (8 atoms, 16 bands, 606 irreducible k-points): 40 s on 4 vCPUs (AMD EPYC).", "BoltzTraP2, band interpolation and search for valleys (8 atoms, 16 bands, 606 irreducible k-points): 37 s on 4 vCPUs (AMD EPYC).", "Together these used 38 vCPU-minutes."]}}